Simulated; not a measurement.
{"formula": "C14H12N2O5S", "space_group": "P2_1", "property": "spin–orbit splittings at the band edges", "method": {"name": "r²SCAN with spin–orbit coupling", "program": "dft", "known_error": "In our tests on 11 semiconductors with no atom heavier than tellurium, r²SCAN's split-off energies were typically 5% under the measured ones (in Carrier and Wei, arXiv:cond-mat/0403409), while its gaps are usually too narrow, and its spin splittings have had only one test against measurement (Sakano et al., arXiv:1205.3005)."}, "notes": ["The bands, and so the gap, were made self-consistent with spin–orbit coupling, with no atom moved.", "Coordinates of k are in the reciprocal axes of the conventional cell.", "The remaining notes are on the crystal's structure and ground state.", "In a crystal of molecules, the gap in r²SCAN+rVV10 was typically 35 to 45% narrower than by G₀W₀ in our tests."], "structure": {"cell": {"a": 10.515, "b": 5.077, "c": 12.501, "beta": 102.55}, "sites": [["C", "2a", 0.0343, -0.048, 0.2851], ["C", "2a", 0.1268, 0.236, 0.4413], ["C", "2a", 0.1261, 0.1668, 0.333], ["C", "2a", 0.2059, 0.4376, 0.4921], ["C", "2a", 0.207, 0.2992, 0.2757], ["C", "2a", 0.2484, 0.3309, 0.8669], ["C", "2a", 0.2769, 0.6661, 0.0252], ["C", "2a", 0.2926, 0.2162, 0.7802], ["C", "2a", 0.285, 0.5662, 0.4334], ["C", "2a", 0.2873, 0.5, 0.326], ["C", "2a", 0.313, 0.5451, 0.9265], ["C", "2a", 0.4014, 0.3176, 0.7491], ["C", "2a", 0.4217, 0.643, 0.8922], ["C", "2a", 0.4645, 0.5344, 0.8042], ["H", "2a", 0.0383, 0.0516, 0.1223], ["H", "2a", 0.0633, 0.134, 0.485], ["H", "2a", 0.1725, 0.6867, 1.0176], ["H", "2a", 0.2052, 0.4957, 0.5751], ["H", "2a", 0.2071, 0.2487, 0.1915], ["H", "2a", 0.24, 0.0517, 0.7366], ["H", "2a", 0.3136, 0.5438, 0.0974], ["H", "2a", 0.3225, 0.8592, 0.0407], ["H", "2a", 0.351, 0.606, 0.2838], ["H", "2a", 0.4334, 0.232, 0.6802], ["H", "2a", 0.4725, 0.8101, 0.9359], ["H", "2a", 0.4531, 0.1198, 0.2225], ["O", "2a", 0.0207, 0.3176, 0.6582], ["O", "2a", 0.0782, -0.0487, 0.84], ["O", "2a", 0.097, 0.2331, 0.0048], ["O", "2a", 0.3673, 0.8325, 0.5818], ["O", "2a", 0.4294, 0.9079, 0.4306], ["N", "2a", 0.0144, 0.911, 0.1729], ["N", "2a", 0.3667, 0.7839, 0.4859], ["S", "2a", 0.1013, 0.2042, 0.8909]], "relaxed_in": "r²SCAN+rVV10", "starting_structure": "a measured one from the Crystallography Open Database"}, "values": {"r²SCAN_gap_without_the_coupling_eV": 2.55, "r²SCAN_gap_with_the_coupling_eV": 2.55, "valence_top_at": "near k = (0.5, 0.48, 0)", "conduction_bottom_at": "zone-boundary point k = (0, 0.5, 0)", "valence_spin_splitting_meV": 0, "conduction_spin_splitting_meV": 0}, "ground_state": {"method": "r²SCAN+rVV10", "program": "dft", "energy_above_hull_meV_per_atom": 328, "magnetic_order": "none"}, "notes_on_the_results": {"notes": ["Without the coupling, neither edge is a threefold level that lies clear of the other bands, so no split-off energy is given.", "Spins at the valence edge: the band's two branches lie within 1 meV of each other. The edge lies 0.026 Å⁻¹ from the zone-boundary point k = (0.5, 0.5, 0), where time reversal makes them meet, and 2.3 meV higher than the band there. That is more than the splitting, so the edge has been moved by something else, and no linear coefficient describes it.", "Spins at the conduction edge: the band's two branches lie within 1 meV of each other. At the zone-boundary point k = (0, 0.5, 0) the level is fourfold, or nearly, so no one linear coefficient describes it.", "The remaining notes are on the crystal's structure and ground state.", "Its volume ends 8% smaller than in the measured structure from which it began. The calculation leaves out thermal and zero-point expansion."]}, "run_times": {"this_property": ["r²SCAN single point, 2 runs (68 atoms): 9 s (16 k-points) and 36 s (60 k-points) on 16 vCPUs (Intel Xeon).", "r²SCAN single point with band energies, 2 runs (68 atoms, 16 k-points): 45 s (bands at 48 k-points) and 63 s (bands at 44 k-points) on 16 vCPUs (Intel Xeon).", "r²SCAN+SOC single point with band energies (68 atoms, 16 k-points, with a search for the band edges over many further k-points): 4.8 min on 16 vCPUs (Intel Xeon).", "Together these used 2.0 vCPU-hours."]}}